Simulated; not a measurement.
{"formula": "LiCoO2", "space_group": "R-3m", "property": "orbital make-up of the electronic states", "method": {"name": "r²SCAN+U (U = 2.3 eV on Co), with Löwdin's projections of the states", "program": "our DFT code", "known_error": "In our tests on eleven compounds of Cr to Ni, VASP's U, which acts on other orbitals than our DFT code's, gave the d states 1 to 9 points more of the valence edge, in one made the lowest empty state another band's, and moved the d states' centre up by up to 0.4 eV and the anion's p down by up to 0.6 in the five where those were compared, while another choice of orbitals often changes a share by 10 to 60% of itself."}, "notes": ["Our DFT code projects the states on free atoms' orbitals, made orthogonal by Löwdin's method, and our own script averages over energy, so counts and shares are approximate.", "A shell's centre is the mean energy of the middle 80% of its filled states, over all its element's atoms, and its marks are the means around their 10% and 90% points. Its count includes its share of the bonds, so a formally empty shell has one too.", "What a shell has below the lowest energy that is counted, as in the 2s bands of N, O and F, is left out, so its count can be short.", "Energies are from the valence-band top, and states are counted down to −12 eV. A shell may have gaps between its marks, so its centre is a mean and needn't be a level. Weight in a distant band can pull a mark far out, and the centre too.", "The U lowers the filled states of the shell that it acts on and raises the empty ones, so these figures depend on its size.", "The shares of the highest filled and the lowest empty state are means over any states that are degenerate with them. Those within 0.3 eV can differ, since a flatter band nearby can outweigh that state.", "The rest of the states lies in shells that aren't named, such as most elements' outer s, or in no orbital, as between the atoms. Most metals' empty p shells aren't projected on, so their neighbours' counts and shares take in part of that weight.", "The remaining notes are on the crystal's structure and ground state.", "In a compound of low-spin Fe, Co or Ni without moments, the gap in r²SCAN+U can be too wide as well as too narrow."], "structure": {"cell": {"a": 2.807, "c": 14.002}, "sites": [["Li", "3a", 0, 0, 0], ["Co", "3b", 0, 0, 0.5], ["O", "6c", 0, 0, 0.2398]], "relaxed_in": "r²SCAN+U (U = 2.3 eV on Co)", "starting_structure": "a measured one from the Crystallography Open Database"}, "values": {"filled_shells": {"Co 3d": {"electrons_per_atom": 7.2, "centre_eV": -2.05, "lower_mark_eV": -5.1, "upper_mark_eV": -0.4}, "O 2p": {"electrons_per_atom": 5.1, "centre_eV": -3.37, "lower_mark_eV": -5.7, "upper_mark_eV": -0.8}}, "shares_within_0.3_eV_of_the_valence_band_top_percent": {"Co 3d": 55, "O 2p": 43, "the rest": 2}, "shares_within_0.3_eV_of_the_conduction_band_bottom_percent": {"Co 3d": 70, "O 2p": 22, "the rest": 8}, "shares_of_the_highest_filled_state_percent": {"Co 3d": 53, "O 2p": 46, "the rest": 2}, "shares_of_the_lowest_empty_state_percent": {"Co 3d": 73, "O 2p": 16, "the rest": 11}}, "ground_state": {"method": "r²SCAN+U", "program": "our DFT code", "energy_above_hull_meV_per_atom": 0, "magnetic_order": "none"}, "run_times": {"this_property": ["Our DFT code, r²SCAN+U single point with density of states (4 atoms, 11×11×11 k-mesh, 23×23×23 k-mesh for the density of states): 17 s on 4 vCPUs (AMD EPYC)."]}}